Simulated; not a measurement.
{"formula": "HgCdCl4", "space_group": "C2/m", "property": "effective masses", "method": {"name": "r²SCAN+rVV10 without spin–orbit coupling or phonons, as the bare bands' conductivity masses, averaged over each edge's carriers at 300 K", "program": "The DFT code and BoltzTraP2 26.3.1", "known_error": "In our tests against HSE06 with spin–orbit coupling, r²SCAN's mean masses were 8% off for the electrons of 12 semiconductors and 13% off for the holes of nine, which were mostly too light."}, "notes": ["The layers lie in the bc plane.", "A carrier's mass is the harmonic mean over directions.", "The distance to the next band is the least at one k-point, among the states within 0.1 eV of the edge.", "Spin–orbit coupling on its heavy atoms can change the masses markedly.", "Coordinates of k are in the reciprocal axes of the conventional cell.", "The remaining notes are on the crystal's structure and ground state.", "The gap of a halide in r²SCAN+rVV10 is typically 25 to 35% too narrow, by our tests."], "structure": {"cell": {"a": 13.402, "b": 3.858, "c": 6.7, "beta": 119.94}, "sites": [["Hg", "2a", 0, 0, 0], ["Cd", "2d", 0, 0.5, 0.5], ["Cl", "4i", 0.1246, 0, 0.4635], ["Cl", "4i", 0.3746, 0, 0.0464]], "relaxed_in": "r²SCAN+rVV10", "starting_structure": "a calculated one from the Alexandria database"}, "values": {"electron_mass_mₑ": 0.44, "electron_masses_by_direction_mₑ": {"along b": 0.4, "at 20° from c": 0.41, "at 20° from the normal to the bc plane": 0.55}, "electron_mass_within_layers_mₑ": 0.41, "electron_density_of_states_mass_mₑ": 0.43, "effective_density_of_conduction_states_at_300_K_per_cm3": 7.1e+18, "conduction_bottom_at": "Γ", "distance_to_the_next_conduction_band_eV": 1.69, "hole_mass_mₑ": 2.0, "hole_masses_by_direction_mₑ": {"along b": 1.2, "at 13° from a": 2.0, "at 13° from the normal to the ab plane": 7.6}, "hole_mass_within_layers_mₑ": 1.7, "hole_density_of_states_mass_mₑ": 4.2, "effective_density_of_valence_states_at_300_K_per_cm3": 2.2e+20, "valence_top_at": "zone-boundary point k = (1, 0, 0)", "distance_to_the_next_valence_band_eV": 0.01}, "ground_state": {"method": "r²SCAN+rVV10", "program": "dft", "energy_above_hull_meV_per_atom": 16, "magnetic_order": "none"}, "notes_on_the_results": {"notes": ["The remaining notes are on the crystal's structure and ground state.", "The crystal's relaxation began in space group P2_1/c with 12 atoms in the primitive cell, and ended within 0.03 Å of the higher symmetry of space group C2/m."]}, "run_times": {"this_property": ["r²SCAN+rVV10 single point with band energies (6 atoms, 60 k-points, bands at 95 k-points): 20 s on 4 vCPUs (Intel Xeon).", "r²SCAN+rVV10 single point with band energies, 4 runs (6 atoms, 60 k-points): from 6 s (bands at 302 k-points) to 12 s (bands at 320 k-points) on 16 vCPUs (Intel Xeon), summing to 41 s.", "BoltzTraP2, band interpolation and Boltzmann transport (6 atoms, 4 bands, 622 irreducible k-points): 8 s on 4 vCPUs (AMD EPYC).", "Together these used 13 vCPU-minutes."]}}